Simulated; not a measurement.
{"title": "Dissociative adsorption, on bare monoclinic HfO₂(-111): MeOH dissociates at a bond to H", "sort": "dissociative adsorption", "process": "Steps of this sort occur in chemical vapour and atomic layer deposition. These molecules and this surface are one of many combinations that were calculated for comparison, and need not be a working process.", "equation": "MeOH → OMe* + H*", "notation": "A star marks what is bound to the surface.", "surface": "bare monoclinic HfO₂(-111)", "molecules": ["MeOH, methanol"], "series": [{"series": "on several surfaces: MeOH dissociates at a bond to H", "what_changes": "the surface", "here": "bare monoclinic HfO₂(-111)"}, {"series": "on bare monoclinic HfO₂(-111): HY dissociates at a bond to H", "what_changes": "the molecule HY", "here": "MeOH"}], "method": {"slab": "The slab was cut from the bulk crystal, with 3 trilayers, of which the lowest is held. Its back is bare and relaxed. The cell has r²SCAN+rVV10's own lattice constants. For this record DFT relaxed all but the 36 held atoms of the slab's 108 (Hf₃₆O₇₂), in a periodic cell of 11.87 by 12.09 Å at 114° (1.31 nm²) that is 25 Å high. Any DFT that went into making the slab beforehand, as for its lattice constants, was done in our DFT code, another plane-wave PAW code.", "dft": "Plane-wave PAW DFT in VASP 6.6.1, with a cutoff of 500 eV, the Γ point alone, Gaussian smearing of 0.01 eV and a dipole correction. Each gas is one molecule in a box, at the same cutoff. The PAW datasets are VASP's C_GW_new, H_GW, Hf_sv_GW and O_GW_new, whose projectors are applied in real space on slabs. Structures were converged on r²SCAN+rVV10's own forces, to 0.03 eV/Å unless a doubt says otherwise, by our optimiser, in which a learned potential only chooses the next point. Each energy is then a single point from a fresh start, with its total moment held at a whole number. Where a closed shell on a slab had orbitals that polarise easily, or a narrow gap, a start with opposed moments was tried too, and a triplet if that won, if the gap was narrow or, in r²SCAN+rVV10, if one atom had filled and empty levels close together. A molecule with a small gap was tried at other total moments. Other methods began from r²SCAN+rVV10's moments, and on a slab kept an open shell's total. The lowest state is given, and that search can miss a lower one. The values in HSE06-D3(BJ), rev-vdW-DF2 and RPBE are such single points on r²SCAN+rVV10's structures, and not those methods' own minima or saddles. RPBE has no dispersion term, so can put a state that dispersion binds, as it does a large adsorbed molecule, far too high. Short launches in RPBE start each run, seed its spins, and print the charges of r²SCAN+rVV10's orbitals, which they then hold still. Their energies and forces, of which VASP can warn, aren't used.", "search": "Paths were searched with the potential PET-MAD (PET-MAD-S 1.6, learned from r²SCAN without spin), with D3(BJ) added. From 8 choices of reacting atoms it relaxed 204 poses with the bonds half made, tried to climb from 32 of them to saddles, and drove the bonds from 20 other starts, and found 37 paths, repeats included. The choices were of these sorts: with the molecule's H brought to an O atom bonded to two Hf, and its O to a Hf atom bonded to six O, across the bond between those; with the molecule's H brought to an O atom bonded to two Hf, and its O to a Hf atom bonded to six O; with the molecule's H brought to an O atom bonded to three Hf, and its O to a Hf atom bonded to six O, across the bond between those; with the molecule's H brought to an O atom bonded to three Hf, and its O to a Hf atom bonded to six O; with the molecule's H brought to an O atom bonded to four Hf, and its O to a Hf atom bonded to six O; with the molecule's H brought to an O atom bonded to four Hf, and its O to a Hf atom bonded to six O, across the bond between those. A second learned potential made 173 further searches for saddles and relaxed 200 poses of the adsorbed gas. 5 of the lowest paths were then tried in DFT. The record gives one that runs downhill from the gas if there is one, and otherwise the lowest, preferring those without side reactions. Each saddle has a negative curvature in DFT, and was followed down on both sides. A lower path, or another reaction altogether, may exist. Any barrier between the gas and the path's start wasn't searched for in DFT.", "zero_point_terms": "They are harmonic, from the vibrations of 16 atoms at and around the reacting bonds, with all the others held. Each is for r²SCAN+rVV10's own states, and needn't suit a method whose value is between others. DFT's are from central differences of 0.03 Å, which soften the turning of an X–H, so that a free H₂'s or HF's reads up to about 200i cm⁻¹. "}, "known_errors": ["This sort of step missed our check against measurements. Against 2 measured activation energies of water's and methanol's sticking on Si(001), with zero-point terms added, r²SCAN+rVV10 was off by 0.45 eV on average (123% of their mean size), and too low in each. On the same structures the error was 0.27 eV (74%) in HSE06-D3(BJ), 0.33 eV (92%) in rev-vdW-DF2, 0.15 eV (40%) in RPBE. An apparent activation energy of sticking is only a rough measure of the saddle's energy from the gas. No precursor was checked. These checks, and any counts of repeated searches, are from calculations in our DFT code, another code. On our DFT code's structures for 81 cases, VASP's barriers and energies differed from that code's by a mean 0.016 eV in r²SCAN+rVV10 (1.4% of their mean size), by 0.009 eV or less in HSE06-D3(BJ) and RPBE (under 1%), and by 0.031 eV in rev-vdW-DF2 (3%). In the 38 quickest of 64 cases that were repeated whole, r²SCAN+rVV10's values differed by a median 0.013 eV (1%). But three of those searches ended with another path or site, and had values up to fourfold, or 1.5 eV, apart.", "In 97 random steps of this kind, searched with one potential, a second search with twice the tries found a path more than 0.1 eV lower, or one with no barrier, in 16, where barriers averaged 0.9 eV. Three slower ones hadn't ended, and neither search can find a mechanism that wasn't among its routes.", "In our DFT code, a finer k-mesh moved barriers and reaction energies by under 0.01 eV on average (under 1%), and by 0.17 eV at most.", "Energies are electronic ones, extrapolated to no smearing, with no zero-point, thermal or entropy terms and no spin–orbit coupling. They hold for this slab and coverage, and the slab's size wasn't varied for this case."], "reacting_bonds": {"site_and_mechanism": "with the molecule's H brought to an O atom bonded to two Hf, and its O to a Hf atom bonded to six O", "bonds_to_form": ["H114–O107", "O110–Hf93"], "bonds_to_break": ["H114–O110"]}, "outcome": "One saddle was found on the path.", "values": [{"quantity": "barrier", "definition": "The energy of the saddle less that of the adsorbed complex. The path itself starts 0.12 eV above the latter, and no barrier between those two was calculated.", "eV": null}, {"quantity": "saddle's energy from the gas", "definition": "The energy of the saddle less that of the reactants apart. It's negative where the saddle lies below the gas's level.", "eV": null}, {"quantity": "reverse barrier", "definition": "The energy of the saddle less that of the path's end.", "eV": {"r²SCAN+rVV10": 0.26, "HSE06-D3(BJ)": 0.31, "RPBE": 0.33}, "zero_point_term_to_add_eV": {"r²SCAN+rVV10": -0.08}}, {"quantity": "adsorption energy", "definition": "The energy of the adsorbed complex less that of the reactants apart. It's negative where the gas binds, before it reacts. Only places near the reacting sites were searched.", "eV": {"r²SCAN+rVV10": -1.58, "HSE06-D3(BJ)": -1.48, "rev-vdW-DF2": -1.4, "RPBE": -0.58}, "agreement": "The slab's 3 methods with dispersion agree on the sign, and span 0.18 eV, or 11% of r²SCAN+rVV10's value. RPBE, without dispersion, has the same sign as r²SCAN+rVV10.", "zero_point_term_to_add_eV": {"r²SCAN+rVV10": 0.02}}, {"quantity": "reaction energy", "definition": "The energy of the path's end less that of the reactants apart. It's negative where the step releases energy. The product is the minimum in which this path ends, and may not be the lowest.", "eV": {"r²SCAN+rVV10": -1.63, "HSE06-D3(BJ)": -1.52, "rev-vdW-DF2": -1.42, "RPBE": -0.63}, "agreement": "The slab's 3 methods with dispersion agree on the sign, and span 0.21 eV, or 13% of r²SCAN+rVV10's value. RPBE, without dispersion, has the same sign as r²SCAN+rVV10.", "zero_point_term_to_add_eV": {"r²SCAN+rVV10": 0.02}}], "rate_constants": {"about": "log₁₀ of rates in s⁻¹ over one saddle at one site, by harmonic transition-state theory. Each takes its method's energies, and r²SCAN+rVV10's quantum vibrations of the atoms that the zero-point terms cover, with those under 50 cm⁻¹ raised to that. The spread is that of the methods with dispersion. It isn't the whole error, since tunnelling, other paths, anharmonic motion and the other atoms' entropy are left out. None is given where a barrier is too low for the theory, or from a molecule that the method binds by under 3kT. They haven't been checked against measurements, and aren't rates of growth or etching.", "tables": [{"of": "Backwards from the path's end over the saddle.", "rates": [{"celsius": 100, "log10_per_second": {"r²SCAN+rVV10": 9.7, "HSE06-D3(BJ)": 8.9, "rev-vdW-DF2": 10.4, "RPBE": 8.7}, "spread_in_decades": 1.5}, {"celsius": 200, "log10_per_second": {"r²SCAN+rVV10": 10.1, "HSE06-D3(BJ)": 9.6, "rev-vdW-DF2": 10.7, "RPBE": 9.4}, "spread_in_decades": 1.1}, {"celsius": 300, "log10_per_second": {"r²SCAN+rVV10": 10.5, "HSE06-D3(BJ)": 10.0, "rev-vdW-DF2": 10.9, "RPBE": 9.8}, "spread_in_decades": 0.9}, {"celsius": 400, "log10_per_second": {"r²SCAN+rVV10": 10.7, "HSE06-D3(BJ)": 10.3, "rev-vdW-DF2": 11.1, "RPBE": 10.1}, "spread_in_decades": 0.8}]}]}, "notes": ["A separate search over sites and conformers found no product of this equation alone that lies more than 0.05 eV below this path's.", "HSE06-D3(BJ)'s exact exchange is on VASP's coarser grid (PRECFOCK = Fast). "], "states": {"about": "All of these are r²SCAN+rVV10's, unless a key names another method. An atom's number is its place in the cell, and a bonded neighbour is any atom within about 1.3 times the sum of the covalent radii, which at a saddle can be a mere contact. Energies count from the surface before the step, with any arriving gas far away. An imaginary wavenumber is from DFT's curvature along a direction that the optimiser's model gave, so its size is roughly a lower limit. Stiff vibrations are the harmonic ones above 1300 cm⁻¹, of the atoms around the reacting bonds alone. A slab's gap and edges are those of the whole thin slab at its k-points, surface states and underside included, so they aren't the material's own. Where a molecule has no bound empty level, its LUMO is a state of its box. The dipole is the whole cell's, and is positive where its positive end is on top. Bader's charges are from VASP's smooth valence density, in basins that critic2 found, and in tests lay up to 0.23 e from those of our DFT code (about 6% of Si's, and 10% of H's). ", "in_order": [{"state": "the surface before the step", "is": "a minimum", "bonded_neighbours_Å": {"Hf93": "O72 2.00, O105 2.07, O86 2.10, O96 2.15, O81 2.23, O100 2.23", "O107": "Hf97 1.97, Hf83 1.97"}, "bader_charges_e": {"Hf93": 2.63, "O107": -1.21}, "gap_eV": {"r²SCAN+rVV10": 4.52, "HSE06-D3(BJ)": 5.62}, "band_edges_from_the_vacuum_eV": {"r²SCAN+rVV10": {"highest_filled": -6.86, "lowest_empty": -2.34}, "HSE06-D3(BJ)": {"highest_filled": -7.55, "lowest_empty": -1.94}}, "dipole_e_Å": -0.01}, {"state": "the arriving gas", "is": "a molecule of CH₄O", "lengths_Å": {"H114–O110": 0.96}, "stiff_vibrations_per_cm": [1370, 1464, 1486, 1502, 2982, 3036, 3113, 3803], "bonded_neighbours_Å": {"O110": "H114 0.96, C109 1.42", "H114": "O110 0.96"}, "bader_charges_e": {"O110": -1.17, "H114": 0.61}, "homo_lumo_gap_eV": {"r²SCAN+rVV10": 6.37, "HSE06-D3(BJ)": 7.05}}, {"state": "the adsorbed complex", "is": "a minimum off the path, the lowest that was found with the gas whole, which may lie at another site", "energy_eV": -1.58, "lengths_Å": {"H114–O110": 1.07, "O110–Hf89": 2.21, "H114–O107": 1.43}, "stiff_vibrations_per_cm": [1449, 1464, 1492, 1558, 1969, 2999, 3076, 3133], "bonded_neighbours_Å": {"Hf89": "O94 2.09, O80 2.11, O78 2.12, O87 2.13, O102 2.16, O68 2.20, O110 2.21", "O107": "Hf97 2.03, Hf83 2.06", "O110": "H114 1.07, C109 1.43, Hf89 2.21", "H114": "O110 1.07"}, "bader_charges_e": {"Hf89": 2.66, "O107": -1.27, "O110": -1.26, "H114": 0.67, "sum over the atoms from the gas": 0.0}, "gap_eV": {"r²SCAN+rVV10": 4.54, "HSE06-D3(BJ)": 5.63}, "dipole_e_Å": 0.25, "other_bonds_since_the_reactants": "Hf89–O110 formed"}, {"state": "the path's start", "is": "a minimum", "energy_eV": -1.46, "lengths_Å": {"H114–O107": 1.73, "O110–Hf93": 2.27, "H114–O110": 1.01}}, {"state": "the saddle", "is": "a saddle", "lengths_Å": {"H114–O107": 1.26, "O110–Hf93": 2.18, "H114–O110": 1.2}, "angles_deg": {"O110–H114–O107": 173, "H114–O110–Hf93": 101}, "imaginary_wavenumber_per_cm": 703, "stiff_vibrations_per_cm": [1339, 1446, 1464, 1482, 1564, 2820, 3038, 3105], "bonded_neighbours_Å": {"Hf93": "O105 2.09, O72 2.12, O86 2.12, O96 2.16, O110 2.18, O81 2.26, O100 2.28", "O107": "Hf97 2.07, Hf83 2.09", "O110": "H114 1.20, C109 1.41, Hf93 2.18", "H114": "O110 1.20"}, "bader_charges_e": {"Hf93": 2.67, "O107": -1.28, "O110": -1.22, "H114": 0.64, "sum over the atoms from the gas": -0.02}, "gap_eV": {"r²SCAN+rVV10": 4.53, "HSE06-D3(BJ)": 5.62}, "dipole_e_Å": 0.14}, {"state": "the path's end", "is": "a minimum", "energy_eV": -1.63, "lengths_Å": {"H114–O107": 0.98, "O110–Hf93": 2.01, "H114–O110": 2.08}, "stiff_vibrations_per_cm": [1441, 1460, 1482, 2751, 2989, 3036, 3469], "bonded_neighbours_Å": {"Hf93": "O110 2.01, O105 2.11, O86 2.14, O96 2.16, O72 2.21, O81 2.27, O100 2.35", "O107": "H114 0.98, Hf97 2.14, Hf83 2.19", "O110": "C109 1.39, Hf93 2.01", "H114": "O107 0.98"}, "bader_charges_e": {"Hf93": 2.67, "O107": -1.34, "O110": -1.21, "H114": 0.68, "sum over the atoms from the gas": 0.03}, "gap_eV": {"r²SCAN+rVV10": 4.33, "HSE06-D3(BJ)": 5.44}, "dipole_e_Å": 0.02}]}, "structures": {"about": "Positions in Å of the reacting groups and the atoms that hold them, with the vacuum along +z. The slab is periodic in its plane, so two bonded atoms may be printed a cell apart. The minima and saddles are r²SCAN+rVV10's.", "the path's start": "O72 -1.12 6.53 11.65; O81 -3.17 7.37 12.87; Hf83 2.08 9.14 13.28; O86 0.87 7.49 13.33; Hf93 -1.14 6.93 13.70; O96 0.12 5.19 13.88; Hf97 -0.56 10.86 13.83; O100 -1.77 9.05 14.18; O105 -2.33 5.35 14.33; O107 0.87 9.79 14.77; C109 0.67 6.81 16.46; O110 -0.31 7.54 15.73; H111 1.63 6.78 15.92; H112 0.84 7.29 17.43; H113 0.30 5.79 16.61; H114 0.07 8.44 15.50", "the saddle": "O72 -1.13 6.52 11.65; O81 -3.17 7.38 12.88; Hf83 2.10 9.11 13.23; O86 0.87 7.49 13.23; Hf93 -1.12 6.96 13.73; O96 0.12 5.20 13.89; Hf97 -0.59 10.86 13.81; O100 -1.79 9.09 14.18; O105 -2.32 5.35 14.33; O107 0.82 9.70 14.78; C109 0.78 6.92 16.31; O110 -0.21 7.62 15.60; H111 1.72 6.83 15.72; H112 1.04 7.46 17.23; H113 0.44 5.91 16.55; H114 0.27 8.67 15.27", "the path's end": "O72 -1.11 6.55 11.65; O81 -3.16 7.38 12.92; Hf83 2.14 9.08 13.20; O86 0.89 7.50 13.39; Hf93 -1.13 6.93 13.83; O96 0.10 5.15 13.79; Hf97 -0.64 10.89 13.78; O100 -1.79 9.14 14.23; O105 -2.35 5.29 14.33; O107 0.88 9.81 14.84; C109 0.53 6.55 16.40; O110 -0.46 7.22 15.70; H111 1.51 6.59 15.86; H112 0.71 7.01 17.37; H113 0.30 5.49 16.55; H114 0.49 9.03 15.30"}, "run_times": ["search for the step's paths with the learned potential PET-MAD and D3(BJ) (114 atoms): 3,345 s on 16 vCPUs (AMD EPYC).", "first guesses at the step's saddles with the learned potential PET-MAD and D3(BJ) (114 atoms): 508 s on 16 vCPUs (AMD EPYC).", "searches for saddles and their ends with a learned potential, and not DFT, 3 runs (114 atoms): 24 to 221 s each on one shared H100.", "turning groups about their bonds, with no energies: 3 s on 4 vCPUs (AMD EPYC).", "relaxations with a learned potential, and not DFT, 2 runs (114 atoms): 27 to 53 s each on one shared H100.", "checks of the proposed structures with the learned potential PET-MAD and D3(BJ), 2 runs (114 atoms): 25 to 236 s each on 8 vCPUs (AMD EPYC).", "r²SCAN+rVV10 relaxation in VASP, with the learned potential PET-MAD choosing the steps, 9 runs (108 to 114 atoms): 397 to 789 s each on 32 vCPUs (AMD EPYC, Intel Xeon).", "r²SCAN+rVV10 single point in VASP, after a rough start in RPBE, 12 runs (108 to 114 atoms): 327 to 570 s each on 32 vCPUs (AMD EPYC, Intel Xeon).", "r²SCAN+rVV10 relaxation of a molecule in VASP, with the learned potential PET-MAD choosing the steps (6 atoms): 160 s on 8 vCPUs (Intel Xeon).", "r²SCAN+rVV10 single point of a molecule in VASP, after a rough start in RPBE (6 atoms): 90 s on 8 vCPUs (Intel Xeon).", "r²SCAN+rVV10 search for saddles and their ends in VASP, with the learned potential PET-MAD choosing the steps (114 atoms): 6,716 s on 32 vCPUs (AMD EPYC).", "search for the lowest product with the learned potential PET-MAD and D3(BJ) (114 atoms): 579 s on 16 vCPUs (AMD EPYC).", "rev-vdW-DF2 single point of a molecule in VASP, after a rough start in RPBE (6 atoms): 44 s on 8 vCPUs (Intel Xeon).", "RPBE single point of a molecule in VASP, after a rough start in RPBE (6 atoms): 26 s on 8 vCPUs (AMD EPYC).", "HSE06-D3(BJ) single point of a molecule in VASP, after a rough start in RPBE (6 atoms): 29 s on 8 vCPUs (Intel Xeon).", "rev-vdW-DF2 single point in VASP, after a rough start in RPBE, 4 runs (108 to 114 atoms): 399 to 732 s each on 16 vCPUs (AMD EPYC, Intel Xeon).", "RPBE single point in VASP, after a rough start in RPBE, 4 runs (108 to 114 atoms): 221 to 385 s each on 16 vCPUs (AMD EPYC).", "HSE06-D3(BJ) single point in VASP, after a rough start in RPBE, 4 runs (108 to 114 atoms): 1,395 to 3,559 s each on 32 vCPUs (AMD EPYC, Intel Xeon).", "r²SCAN+rVV10 force constants by finite differences in VASP, 4 runs (108 to 114 atoms): 6,818 to 10,028 s each on 32 vCPUs (AMD EPYC, Intel Xeon).", "r²SCAN+rVV10 force constants by finite differences in VASP (6 atoms): 867 s on 8 vCPUs (AMD EPYC)."]}